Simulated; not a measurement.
{"formula": "KSnBi", "space_group": "P6_3mc", "property": "orbital make-up of the electronic states", "method": {"name": "r²SCAN+rVV10, with Löwdin's projections of the states", "program": "our DFT code", "known_error": "In our tests on 61 crystals, our DFT code and VASP agreed within 0.05 eV on a centre and 1 point on a share nine times in ten, but another choice of orbitals often changes a share by 10 to 60% of itself, and typically moves a centre by 0.1 eV, or by 0.3 for an early metal's d and 0.7 for a metal's p."}, "notes": ["Our DFT code projects the states on free atoms' orbitals, made orthogonal by Löwdin's method, and our own script averages over energy, so counts and shares are approximate.", "A shell's centre is the mean energy of the middle 80% of its filled states, over all its element's atoms, and its marks are the means around their 10% and 90% points. Its count includes its share of the bonds, so a formally empty shell has one too.", "Energies are from the valence-band top, and states are counted down to −17 eV. A shell may have gaps between its marks, so its centre is a mean and needn't be a level. Weight in a distant band can pull a mark far out, and the centre too.", "The shares of the highest filled and the lowest empty state are means over any states that are degenerate with them. Those within 0.3 eV can differ, since a flatter band nearby can outweigh that state.", "The rest of the states lies in shells that aren't named, such as most elements' outer s, or in no orbital, as between the atoms. Most metals' empty p shells aren't projected on, so their neighbours' counts and shares take in part of that weight.", "These states are calculated without spin–orbit coupling, which would split Bi 6p and Sn 5p, and could mix or swap the make-up of the band edges.", "The remaining notes are on the crystal's structure and ground state.", "Without spin–orbit coupling, the gap in r²SCAN+rVV10 of a compound of Pb, Bi or Po can be far wider than the real one, as it is in PbTe and Bi₂Te₃.", "With spin–orbit coupling a gap in r²SCAN+rVV10 is usually too narrow, so it needn't be nearer the real one than the gap without."], "structure": {"cell": {"a": 4.489, "c": 12.977}, "sites": [["K", "2b", "1/3", "2/3", 0], ["Sn", "2a", 0, 0, 0.1946], ["Bi", "2b", "1/3", "2/3", 0.3083]], "relaxed_in": "r²SCAN+rVV10", "starting_structure": "a calculated one from the Alexandria database"}, "values": {"filled_shells": {"K 3p": {"electrons_per_atom": 6.0, "centre_eV": -15.34, "lower_mark_eV": -15.4, "upper_mark_eV": -15.3}, "Sn 5s": {"electrons_per_atom": 1.6, "centre_eV": -6.9, "lower_mark_eV": -9.5, "upper_mark_eV": -3.5}, "Sn 5p": {"electrons_per_atom": 2.6, "centre_eV": -2.28, "lower_mark_eV": -7.1, "upper_mark_eV": -1.1}, "Bi 6s": {"electrons_per_atom": 1.7, "centre_eV": -11.05, "lower_mark_eV": -11.9, "upper_mark_eV": -7.4}, "Bi 6p": {"electrons_per_atom": 3.5, "centre_eV": -2.49, "lower_mark_eV": -6.0, "upper_mark_eV": -1.1}}, "shares_within_0.3_eV_of_the_valence_band_top_percent": {"Bi 6p": 49, "Sn 5p": 32, "Sn 5s": 8, "Bi 6s": 2, "the rest": 8}, "shares_within_0.3_eV_of_the_conduction_band_bottom_percent": {"Sn 5p": 42, "Bi 6p": 22, "Bi 6s": 9, "Sn 5s": 8, "the rest": 19}, "shares_of_the_highest_filled_state_percent": {"Bi 6p": 58, "Sn 5p": 24, "Sn 5s": 12, "the rest": 5}, "shares_of_the_lowest_empty_state_percent": {"Sn 5p": 56, "Bi 6p": 26, "Bi 6s": 8, "the rest": 10}}, "ground_state": {"method": "r²SCAN+rVV10", "program": "our DFT code", "energy_above_hull_meV_per_atom": 0, "magnetic_order": "none"}, "notes_on_the_results": {"notes": ["The highest energy at which K 3p holds most of the states is −15.26 eV, and the next band begins 3.10 eV above that."]}, "run_times": {"this_property": ["Our DFT code, r²SCAN+rVV10 single point with density of states (6 atoms, 192 k-points, 980-point k-mesh for the density of states): 20 s on 16 vCPUs (Intel Xeon)."]}}